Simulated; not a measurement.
{"formula": "WRh4Pt4", "space_group": "I4/mmm", "property": "optical response and colour of a metal", "method": {"name": "r²SCAN", "program": "dft", "known_error": "In our tests on 21 metals, its reflectance near 633 nm missed the measured one by 4 percentage points in the median, but by 19 to 28 in copper, TiN and AuAl₂, and in an earlier test by 38 in VN."}, "notes": ["The spectrum is that of independent particles, without local fields or spin–orbit coupling. The free electrons' damping isn't calculated, but taken as 0.1 eV. The transitions between bands are smeared by 0.1 eV, and their lifetimes, which would smooth peaks and dips, are left out.", "A reflectance is a flat surface's at normal incidence, and the colour is that of its mirror reflection in daylight. They and ε are means over polarisations. The film is free-standing and has that mean ε, and the sunlight is AM1.5G. The sphere is far smaller than the wavelength, and a value for a range is a mean over photon energy.", "The lowest plasmon is taken as the first energy at which ε₁ rises through zero with an ε₂ under 2, or under 5 if that zero is sharp."], "structure": {"cell": {"a": 8.197, "c": 3.898}, "sites": [["W", "2a", 0, 0, 0], ["Rh", "8i", 0.3311, 0, 0], ["Pt", "8h", 0.3363, 0.3363, 0]], "relaxed_in": "r²SCAN", "starting_structure": "a guess, made by putting other elements into another crystal's structure, and relaxing or resizing it with learned potentials"}, "values": {"unscreened_plasma_energy_of_free_electrons_eV": 5.66, "least_unscreened_plasma_energy_over_polarisations_eV": 5.54, "polarisation_of_plasmon_and_onset": "none, as they are those of the mean ε", "lowest_plasmon_eV": null, "interband_onset_eV": null, "reflectance_percent": {"450 nm": 71, "550 nm": 73, "633 nm": 72, "650 nm": 72}, "permittivity_at_633_nm": {"ε1": -16, "ε2": 46}, "interband_ε2": {"0.5 eV": 109, "0.75 eV": 85, "1 eV": 68, "1.25 eV": 59, "1.5 eV": 59, "2 eV": 45, "3 eV": 21, "5 eV": 5.6}, "plasmonic_quality_−ε1/ε2_at_633_nm": 0.35, "colour_CIELAB": {"L*": 88, "a*": -1, "b*": 1, "C*": 1}, "sunlight_absorbed_by_an_opaque_piece_percent": 26, "daylight_through_a_10_nm_film_percent": 9, "width_of_hyperbolic_range_eV": 0.0, "absorption_of_a_small_sphere_in_water_um2_per_um3": {"400 to 700 nm": 7.2, "700 to 1350 nm": 2.3}, "mean_interband_ε2_from_800_to_2500_nm": 73}, "ground_state": {"method": "r²SCAN", "program": "dft", "energy_above_hull_meV_per_atom": 5, "magnetic_order": "none"}, "notes_on_the_results": {"notes": ["The free electrons' plasma energy is 5.66 eV (5.5 across c and 5.9 along c). The mean ε₁ first rises through zero at 8.96 eV, but with an ε₂ of 3.1 that is too damped to count as a plasmon. With such a loss a zero counts only if its width is under a fifth of its energy, and this one's width is more than that energy. The mean ε has no plasmon up to 24 eV.", "The mean ε₂ of the transitions between bands is already over 1 at 0.3 eV, the lowest energy that is looked at, so no onset is given.", "At 633 nm, depending on the polarisation, it reflects 73% across c and 71% along c, a contrast of 2 points.", "The absorption of a small sphere of it in water has no strong, clear peak between 0.5 and 5 eV, but rises to 74 μm² per μm³ by 5 eV. The sphere's plasmon needs ε₁ near −3.5 and a small ε₂."]}, "run_times": {"this_property": ["r²SCAN single point with independent-particle optics (9 atoms, 648 k-points, 167 bands, k·p interpolation between the k-points): 2.6 min on 4 vCPUs (AMD EPYC)."]}}